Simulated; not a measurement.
{"formula": "PtTeSe4", "space_group": "C2/m", "property": "point defect", "of": {"defect": "interstitial Pt"}, "method": {"name": "r²SCAN+rVV10 supercell at one k-point, searched from several starting structures in PBEsol, corrected for its size, and set against HSE06's band edges", "program": "VASP 6.6.1, with our DFT code for the band edges and the permittivity, and pydefect 0.10.1 for the correction"}, "notes": ["Charges from +4 to +2 were calculated, in a supercell of 48 atoms whose images lie 10.1 Å apart. There, at one mean-value k-point, away from Γ, VASP relaxed eleven defect structures with PBEsol, and then, with r²SCAN+rVV10, the best at each charge that the defect held. A relaxation stops, often at its first step in the second functional, once it is predicted to gain under 4 meV more in the first or 8 meV in the second, and that gain is counted. One that runs out of steps may have up to 50 meV left. The size correction (after Kumagai and Oba) uses a static permittivity of 13 to 63 by axis, from our DFT code's perturbation theory with r²SCAN. That functional gives this crystal a direct gap of only 0.40 eV, so the permittivity is a rough one, from a coarse k-mesh that avoids the points of high symmetry.", "Each charge's spin was chosen at a k-point that splits degenerate levels, and in PBEsol unless another came close there, so a higher one may be the true one. Only its likeliest places were calculated, so a lower one may have been missed. Only the nearest neighbours are listed, so longer bonds may be left out.", "The remaining notes are on the crystal's structure and ground state.", "Without spin–orbit coupling, a narrow gap in r²SCAN+rVV10 of a compound of Sb, Te, Hg or Tl can be too wide as well as too narrow."], "caution": "Some of these results are doubtful; see the notes after them.", "values": {"host_band_gap_eV": 0.43, "stable_charges": [2, 1, 0], "further_charges_may_be_stable": true, "transition_levels": [{"charges": "+2/+1", "above_valence_band_eV": 0.4, "below_conduction_band_eV": 0.02, "kind": "shallow donor"}, {"charges": "+1/0", "above_valence_band_eV": 0.42, "below_conduction_band_eV": 0.01, "kind": "shallow donor"}], "formation_energy_with_fermi_level_at_valence_band_top_eV": {"+2": 1.25, "+1": 1.66, "0": 2.08}, "formation_energy_with_fermi_level_in_mid_gap_eV": 1.68, "growth_for_these_energies": {"favours_the_defect": "most", "chemical_potentials_from_elements_at_0_K_eV": {"Pt": -1.31}, "in_equilibrium_with": ["the phases into which the crystal would decompose, in its place", "solid PtSe₂ from the Materials Project", "solid TeSe₂ from the Materials Project", "solid Te₂Se from our own calculations"]}, "opposite_growth": {"chemical_potentials_from_elements_at_0_K_eV": {"Pt": -1.33}, "in_equilibrium_with": ["the phases into which the crystal would decompose, in its place", "elemental Se", "solid PtSe₂ from the Materials Project"], "adds_to_formation_energy_eV": 0.02}}, "structure": {"cell": {"a": 12.075, "b": 3.797, "c": 6.588, "beta": 101.02}, "sites": [["Pt", "2a", 0, 0, 0], ["Te", "2d", 0, 0.5, 0.5], ["Se", "4i", 0.1329, 0, 0.3474], ["Se", "4i", 0.3791, 0, 0.0923]], "relaxed_in": "r²SCAN+rVV10", "starting_structure": "a calculated one from the Open Quantum Materials Database"}, "ground_state": {"method": "r²SCAN+rVV10", "program": "our DFT code", "energy_above_hull_meV_per_atom": 63, "magnetic_order": "none"}, "notes_on_the_results": {"notes": ["Aligned by the mean electrostatic potential, HSE06's valence-band top lies 0.12 eV below r²SCAN+rVV10's, and its conduction-band bottom 0.20 eV above r²SCAN+rVV10's, whose gap is 0.11 eV with the supercell's settings. These values leave out spin–orbit coupling, which widens the ground state's gap by 0.02 eV. Unless it is said below, a deep level stays put while those edges move, so its depth changes by that edge's shift.", "The level (+2/+1) is shallow: no supercell had that charge, and a hydrogen-like model with a calculated band mass of 0.32 free-electron masses binds it by roughly 0.022 eV. The level (+1/0) is shallow: no supercell had that charge, and a hydrogen-like model with a calculated band mass of 0.32 free-electron masses binds it by under 0.01 eV.", "At a charge of +2, it has 6 Se at 2.54 Å, and one Te atom has moved 3.6 Å away from it.", "These energies put the crystal 63 meV per atom above its competing phases of other formulas, so it is taken as level with them, which narrows the chemical potentials' range or fixes them. From its element at 0 K, whatever else that would form, it costs 1.31 eV less.", "Where Pt has a partly filled d or f shell, its levels are less sure, since r²SCAN misplaces such a shell. This method can miss carriers that trap themselves on low-spin Co in its oxides, so it may miss one on Pt here, and a shallow level may in truth be deep. No run was made at a charge of +1 and 0, so a deeper state there isn't ruled out. No run was made at a negative charge, since the search stops where PBEsol shows no level of the defect's own for more electrons, so such a state isn't ruled out. At a charge of +2, four of the structures began with this Pt exchanged with a nearby Te. Low-lying results were relaxed at neighbouring charges too. At least one of those runs didn't settle, or rearranged the whole cell, and is left out. The promising ones were relaxed with r²SCAN+rVV10 too, and were to count only where they lay over 0.05 eV below the best other structure. In VASP's runs with r²SCAN+rVV10, those led to a lower structure than the rest of the search did, by 0.61 eV at +2. At +2 this Pt has taken the place of one Te, and lies 0.25 Å from that site. So the defect is there really Pt on Te's site, with an interstitial Te 3.79 Å away. At +2 that Te has 6 Se at 2.61 to 2.90 Å. No barrier between the forms was calculated, so a higher one may persist, with other levels. With a shallow or a trapped carrier, the defect keeps the form that it has at the charge which binds that carrier. The distortions that might trap a carrier at +2 were sought only on the Pt and the atoms nearest it, which needn't include the displaced Te. Once this Pt has the site of one Te, and that atom lies about 4.2 Å away or more, the two are taken as separate defects, and aren't counted here. Those may together cost less.", "Where this defect's charge is +2, an atom has left its site, or a carrier lies some way off, so the defect has no clear centre. The size correction's point charge is then put at whichever of several places, among the defect's parts, makes the correction largest. One point charge describes so extended a defect only roughly, so that energy and its levels are less sure.", "No growth is in equilibrium with so unstable a crystal. Its own atoms' chemical potentials are on average 0.06 eV higher than those that are used, and one element's may be many times that, which would shift the formation energies, but not the levels.", "The remaining notes are on the crystal's structure and ground state.", "The crystal's relaxation began in space group P-1 with 6 atoms in the primitive cell, and ended within 0.03 Å of the higher symmetry of space group C2/m."], "on_the_method": {"known_error": "This sort of defect wasn't checked systematically, but donors' levels deeper than 0.1 eV were 0.4 eV from measured ones on average, and anion vacancies' 0.6 eV; formation energies were 0.5 eV off for Schottky and Frenkel pairs, nearly all in halides, and a like calculation of neutral oxygen vacancies was 0.8 eV off."}}, "run_times": {"this_property": ["Our DFT code, r²SCAN single point, 2 runs (6 atoms): 6 s (72 k-points) and 15 s (288 k-points) on 4 vCPUs (AMD EPYC).", "Our DFT code, r²SCAN single point with band energies (6 atoms, 160 k-points, bands at 390 k-points): 10 s on 16 vCPUs (AMD EPYC).", "Our DFT code, r²SCAN single point with band energies, 2 runs (6 atoms, 160 k-points): 14 s (bands at 91 k-points) and 14 s (bands at 90 k-points) on 4 vCPUs (AMD EPYC).", "Our DFT code, HSE06 single point with band energies, 3 runs (6 atoms, 112 k-points): from 3.0 min (bands at 9 k-points) to 4.0 min (bands at 14 k-points) on 16 vCPUs (AMD EPYC), summing to 10 min.", "Our DFT code, HSE06 single point (6 atoms, 112 k-points): 87 s on 16 vCPUs (AMD EPYC).", "Our DFT code, r²SCAN single point with band energies (6 atoms, 128 k-points, bands at 4 k-points): 10 s on 4 vCPUs (AMD EPYC).", "Our DFT code, r²SCAN DFPT permittivity and Born charges with their ground state (6 atoms, 72 k-points): 91 s on 16 vCPUs (AMD EPYC).", "Our DFT code, r²SCAN DFPT Γ-point phonons with their ground state (6 atoms, 72 k-points): 4.5 min on 16 vCPUs (AMD EPYC).", "pydefect, finite-size charge corrections, 13 runs: 2 to 7 s each on 4 vCPUs, summing to 46 s.", "Its runs, timed or not, include those on the perfect crystal, and any on an element, but not those behind its hull of competing phases."]}}